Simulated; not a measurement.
{"material": "amorphous Si₇₄Al₂₆ oxynitride with 8% N", "nominal_atomic_percent": {"Al": 9.29, "N": 5.14, "O": 59.12, "Si": 26.45}, "how_its_cells_were_made": "The learned potential PET-MAD-S 1.6 cooled 6 melts of about 98 atoms (starting temperature 4000 to 4400 K) at 87 to 97 K/ps, with its pressure corrected to DFT's, to 45% of their starting temperature, and then to 300 K in a few ps. VASP, in r²SCAN+rVV10 without spin, then relaxed each glass's atoms and volume at 0 K. Springs kept the hot anions from pairing. So fast a quench leaves more disorder than a real glass has, and the composition may really crystallise or unmix.", "cell": "Number 5 of 6. One cell's values scatter about the glass's.", "atoms_in_the_cell": {"Al": 9, "N": 5, "O": 58, "Si": 26}, "structure": {"method": "A learned potential's quench, last relaxed in r²SCAN+rVV10 by our DFT code.", "cubic_cell_side_angstrom": 10.977, "positions_angstrom": {"Al": [[8.83, 10.51, 3.51], [10.07, 6.72, 4.06], [10.71, 5.66, 7.25], [6.6, 0.06, 4.85], [4.89, 6.79, 9.68], [10.33, 0.17, 8.98], [2.57, 7.01, 0.06], [5.07, 2.75, 2.71], [1.13, 2.36, 9.59]], "N": [[6.46, 10.78, 6.65], [0.22, 9.42, 0.52], [3.13, 10.18, 10.86], [3.27, 7.68, 9.56], [4.21, 6.88, 3.11]], "O": [[8.0, 8.56, 6.6], [5.18, 3.39, 9.03], [1.6, 0.51, 1.67], [1.6, 5.49, 6.74], [2.82, 2.35, 9.5], [8.38, 8.87, 0.27], [10.23, 1.72, 5.77], [9.26, 10.71, 1.92], [4.25, 0.67, 1.81], [5.13, 4.39, 2.13], [5.23, 5.82, 8.29], [0.77, 6.63, 0.18], [5.02, 1.2, 10.38], [10.78, 1.89, 8.37], [10.16, 5.13, 3.42], [7.94, 1.03, 4.07], [3.07, 9.21, 3.81], [9.14, 2.88, 2.38], [10.46, 5.91, 8.99], [10.84, 9.49, 8.58], [0.75, 10.72, 6.52], [2.68, 0.67, 4.09], [5.87, 7.83, 5.18], [10.81, 6.69, 5.76], [9.98, 4.83, 0.73], [10.08, 4.1, 6.92], [0.83, 3.99, 10.12], [8.41, 7.12, 4.42], [1.55, 7.14, 4.12], [5.53, 5.31, 4.82], [3.12, 2.66, 2.56], [0.81, 0.69, 10.19], [4.44, 1.23, 7.78], [4.79, 9.72, 8.59], [9.15, 10.88, 7.27], [5.13, 10.87, 4.05], [6.29, 7.6, 10.22], [3.43, 6.84, 5.67], [1.55, 8.19, 6.8], [7.49, 9.57, 4.21], [6.34, 3.84, 6.72], [3.78, 10.26, 6.19], [0.67, 3.37, 2.36], [1.44, 2.9, 6.74], [4.09, 6.13, 0.4], [6.61, 2.17, 2.2], [9.27, 0.17, 10.31], [2.11, 7.89, 1.68], [5.91, 9.96, 0.32], [10.46, 7.66, 2.53], [10.02, 10.22, 4.7], [7.55, 3.62, 4.33], [5.15, 2.74, 4.48], [7.43, 9.67, 8.98], [3.8, 4.07, 6.84], [2.25, 4.14, 4.56], [2.32, 10.08, 8.41], [2.57, 5.13, 2.11]], "Si": [[1.7, 6.94, 5.78], [6.98, 9.02, 10.42], [5.16, 4.34, 7.73], [2.82, 1.03, 2.53], [10.89, 5.26, 10.41], [4.33, 2.03, 9.18], [7.81, 2.47, 3.2], [10.26, 0.11, 5.99], [2.76, 7.77, 3.23], [7.73, 9.94, 7.43], [3.38, 9.32, 9.34], [10.18, 4.11, 2.21], [1.09, 9.51, 7.56], [6.14, 3.85, 5.11], [1.48, 10.63, 0.28], [3.7, 10.48, 4.61], [10.81, 2.7, 6.91], [9.48, 10.06, 0.49], [4.16, 5.6, 1.96], [2.06, 3.88, 2.98], [4.78, 6.71, 4.76], [0.41, 7.94, 1.31], [7.47, 8.17, 5.11], [4.63, 10.94, 0.35], [2.36, 4.1, 6.2], [4.89, 10.74, 7.31]]}}, "density": {"method": "The volume that VASP's r²SCAN+rVV10 gave after the learned potential's quench.", "known_error": "It was 4% from the measured density (root mean square) in 45 oxide glasses and dense films.", "g_per_cm3": 2.47}, "thermal_conductivity": {"method": "Calculated by the harmonic theory of Allen and Feldman, in r²SCAN+rVV10 without spin, by our plane-wave PAW DFT code. That relaxed the cell's atoms again at its volume, to 0.003 eV/Å, and found its force constants by perturbation theory, at 500 eV and Γ. They were interpolated to 4×4×4 wavevectors, with the long-ranged forces of the Born charges. A mode's diffusivity sums its couplings to the others by the heat flux, and we gave that sum's delta function a Gaussian's standard deviation of 1.6 meV, which is four spacings of the lower half of the modes. The modes have Bose–Einstein statistics, and the structure is frozen at every temperature. Anharmonicity, the long free paths of sound waves, any electrons' heat and a film's interfaces are left out.", "known_error": "It usually reads low, and it failed its check on films. For about 55 bulk oxide glasses at room temperature, it gave a median 0.8 of the measured value, and 0.65 to 1.1 for eight in ten. About a quarter of those were measured as diffusivities, which we multiplied by our own heat capacities. For 19 oxide and nitride films the median was 0.8 too, but that range was 0.5 to 1.6, and it predicted the changes between one laboratory's films no better than assuming none. In–Zn and In–Ga–Zn oxides read 0.45 to 0.75, and no oxide of Hf or Zr could be checked. Other temperatures are nearly unchecked, and the cold values can be much lower still, as Si₃N₄'s was at 100 K.", "cautions": ["Some of these results are doubtful; see the notes after them."], "at_300_k_w_per_m_k": 0.935, "along_x_y_and_z_at_300_k_w_per_m_k": [0.847, 0.975, 0.984], "by_temperature_w_per_m_k": {"100 K": 0.438, "150 K": 0.628, "200 K": 0.764, "250 K": 0.862, "300 K": 0.935, "400 K": 1.04, "500 K": 1.1, "600 K": 1.14}, "notes_on_the_results": {"cautions": ["In this cell, some interpolated modes away from Γ are imaginary, and are left out.", "In this cell, halving or doubling the Gaussian changes the value at 100 K by 11%."]}}, "dielectric_response": {"method": "Perturbation theory in r²SCAN+rVV10 by our DFT code, on a shifted 2×2×2 mesh, with the ions' part from the harmonic modes at Γ. One soft mode can dominate that part in a cell.", "known_error": "These weren't themselves checked against measurements. In 356 oxide cells both constants were a median 2% above those of a method in VASP, whose static constant erred by about 25% against measured oxides. That one was 1.6 to 1.8 times too high for five of nine films with much La or Zr, and only 0.4 to 0.6 of the four highest measured constants, those of Nb₂O₅, SrTa₂O₆, LaLuO₃ and a bismuth borate.", "electronic_dielectric_constant": 2.4, "static_dielectric_constant": 5.02, "mean_born_charges_e": {"Al": 2.7, "N": -1.97, "O": -1.67, "Si": 3.18}}, "run_times": ["r²SCAN+rVV10 relaxation, perturbation theory with a field and Allen–Feldman sums in our DFT code (98 atoms): 381 s on 16 vCPUs (AMD EPYC)."]}